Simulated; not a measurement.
{"formula": "Mg3P2", "space_group": "Ia-3", "property": "point defect", "of": {"defect": "C on P's site", "site": ["P", "8a", 0, 0, 0]}, "method": {"name": "HSE06 supercell at one k-point, with the atoms held where r²SCAN left them after a search in PBEsol, and corrected for its size", "program": "VASP 6.6.1, with our DFT code for the band gap and the permittivities, and pydefect 0.10.1 for the correction", "known_error": "Only two deep acceptors' levels were checked, which were 0.06 and 0.13 eV deeper than measured; it binds localised holes less deeply than our study in r²SCAN, by up to 2 eV in the widest gaps."}, "notes": ["Only the nearest neighbours are listed, so longer bonds may be left out.", "The remaining notes are on the crystal's structure and ground state.", "The gap in r²SCAN is typically 20 to 30% too narrow, by our tests."], "caution": "Some of these results are doubtful; see the notes after them.", "values": {"host_band_gap_eV": 2.24, "stable_charges": [0, -1], "further_charges_may_be_stable": true, "transition_levels": [{"charges": "0/-1", "above_valence_band_eV": 0.39, "below_conduction_band_eV": 1.85}]}, "structure": {"cell": {"a": 12.011}, "sites": [["Mg", "48e", 0.1038, 0.1362, 0.6299], ["P", "8a", 0, 0, 0], ["P", "24d", 0.2737, 0, 0.25]], "relaxed_in": "r²SCAN", "starting_structure": "a measured one from the Crystallography Open Database"}, "ground_state": {"method": "r²SCAN", "program": "our DFT code", "energy_above_hull_meV_per_atom": 0, "magnetic_order": "none"}, "notes_on_the_results": {"notes": ["Charges from +1 to −1 were calculated, in a supercell of 80 atoms whose images lie 12.0 Å apart. There, at one mean-value k-point, away from Γ, VASP relaxed ten defect structures with PBEsol, and then, with r²SCAN, the best at each charge that the defect held. A relaxation stops, often at its first step in the second functional, once it is predicted to gain under 4 meV more in the first or 8 meV in the second, and that gain is counted. One that runs out of steps may have up to 50 meV left. The size correction (after Kumagai and Oba) uses a static permittivity of 11.0. Of two sites it is on the one that is lowest at a charge of −1, by 0.10 eV in PBEsol. Its other charges were started only there, and on another site its levels may differ.", "VASP then ran HSE06 on three of the defect's structures and on the perfect cell, with the atoms held. Those are the states that were stable in r²SCAN or might become so, and the hybrid hasn't tested any other charge. The valence-band top is the perfect cell's highest level, moved by r²SCAN's step from its k-point to the true top, and the gap of 2.2 eV is HSE06's by our DFT code.", "As the Fermi level rises through the gap, the defect's charge goes from 0 to −1. (0/−1) lies 0.39 eV above the valence-band top and 1.85 eV below the conduction-band bottom. No positive state was found to be stable in the gap (but no starting structure put a second hole into the first one's distortion).", "Counting from the valence-band top, the study from r²SCAN's energies, in the same gap, has (0/−1) at 0.54 eV. That study's energy at a charge of 0 isn't plain r²SCAN's, whose self-interaction tends to spread a carrier. The trapped hole's energy is taken from its orbital, as calculated in the same structure without that carrier.", "At a charge of −1, it has 6 Mg at 2.27 Å, where P had 6 Mg at 2.58 Å. At a charge of 0, with one unpaired electron and 46% of the atoms' spin on one C, it has 6 Mg at 2.32 Å, where P had 6 Mg at 2.58 Å.", "With self-interaction taken out, the study in r²SCAN traps a hole 0.54 eV from the valence-band top, at a charge of 0. Methods can differ by half an eV or more on such a carrier, even on one structure."]}, "run_times": {"this_property": ["Our DFT code, r²SCAN single point (40 atoms, 3×3×3 k-mesh): 14 s on 4 vCPUs (AMD EPYC).", "Our DFT code, HSE06 single point (40 atoms, 3×3×3 k-mesh): 93 s on 32 vCPUs (AMD EPYC).", "Our DFT code, r²SCAN single point with band energies (40 atoms, 3×3×3 k-mesh, bands at 4 k-points): 8 s on 16 vCPUs (AMD EPYC).", "Our DFT code, r²SCAN DFPT Γ-point phonons, permittivity and Born charges with their ground state (40 atoms, 3×3×3 k-mesh, further k-points of its own for the field's response): 2.4 min on 16 vCPUs (AMD EPYC).", "pydefect, finite-size charge corrections, 18 runs: 2 to 4 s each on 4 vCPUs (AMD EPYC), summing to 52 s.", "Its runs, timed or not, include those on the perfect crystal, and the semilocal search for the defect's structures."]}}